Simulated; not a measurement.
{"formula": "SrGe2B2O8", "space_group": "Pnma", "property": "orbital make-up of the electronic states", "method": {"name": "r²SCAN, with Löwdin's projections of the states", "program": "our DFT code", "known_error": "In our tests on 61 crystals, our DFT code and VASP agreed within 0.05 eV on a centre and 1 point on a share nine times in ten, but another choice of orbitals often changes a share by 10 to 60% of itself, and typically moves a centre by 0.1 eV, or by 0.3 for an early metal's d and 0.7 for a metal's p."}, "notes": ["Our DFT code projects the states on free atoms' orbitals, made orthogonal by Löwdin's method, and our own script averages over energy, so counts and shares are approximate.", "A shell's centre is the mean energy of the middle 80% of its filled states, over all its element's atoms, and its marks are the means around their 10% and 90% points. Its count includes its share of the bonds, so a formally empty shell has one too.", "What a shell has below the lowest energy that is counted, as in the 2s bands of N, O and F, is left out, so its count can be short.", "Energies are from the valence-band top, and states are counted down to −12 eV, or −17 for Ge 4s. A shell may have gaps between its marks, so its centre is a mean and needn't be a level. Weight in a distant band can pull a mark far out, and the centre too.", "The shares of the highest filled and the lowest empty state are means over any states that are degenerate with them. Those within 0.3 eV can differ, since a flatter band nearby can outweigh that state.", "The empty d shell of Sr is projected on for the shares, and not for the counts.", "The d shell of Sr is wide enough to take in part of the neighbours' states, so its weight in the filled states can be too high.", "The remaining notes are on the crystal's structure and ground state.", "The gap in r²SCAN is typically 20 to 30% too narrow, by our tests."], "caution": "Some of these results are doubtful; see the notes after them.", "structure": {"cell": {"a": 8.271, "b": 8.116, "c": 9.175}, "sites": [["Sr", "4c", 0.1117, 0.25, 0.0702], ["Ge", "8d", 0.052, 0.0528, 0.6898], ["B", "8d", 0.2408, 0.0859, 0.4183], ["O", "4c", 0.3075, 0.25, 0.4357], ["O", "4c", 0.4697, 0.25, 0.8288], ["O", "8d", 0.108, 0.0862, 0.3145], ["O", "8d", 0.1246, 0.0267, 0.8674], ["O", "8d", 0.1951, 0.0038, 0.558]], "relaxed_in": "r²SCAN", "starting_structure": "a measured one from the Crystallography Open Database"}, "values": {"filled_shells": {"Ge 4s": {"electrons_per_atom": 0.5, "centre_eV": -7.92, "lower_mark_eV": -9.2, "upper_mark_eV": -4.4}, "Ge 4p": {"electrons_per_atom": 1.0, "centre_eV": -4.55, "lower_mark_eV": -6.8, "upper_mark_eV": -2.0}, "B 2p": {"electrons_per_atom": 1.0, "centre_eV": -5.18, "lower_mark_eV": -7.4, "upper_mark_eV": -2.8}, "O 2p": {"electrons_per_atom": 5.0, "centre_eV": -2.66, "lower_mark_eV": -6.7, "upper_mark_eV": -0.5}}, "shares_within_0.3_eV_of_the_valence_band_top_percent": {"O 2p": 97, "Sr 4d": 1, "the rest": 1}, "shares_within_0.3_eV_of_the_conduction_band_bottom_percent": {"Ge 4s": 28, "O 2p": 15, "Ge 4p": 4, "Sr 4d": 1, "B 2p": 1, "the rest": 53}, "shares_of_the_highest_filled_state_percent": {"O 2p": 98, "the rest": 1}, "shares_of_the_lowest_empty_state_percent": {"Ge 4s": 26, "O 2p": 12, "Ge 4p": 3, "the rest": 58}}, "ground_state": {"method": "r²SCAN", "program": "our DFT code", "energy_above_hull_meV_per_atom": 6, "magnetic_order": "none"}, "notes_on_the_results": {"notes": ["The rest of the states lies in shells that aren't named, such as most elements' outer s, or in no orbital, as between the atoms. At the conduction-band bottom it is so large that the named shells are a poor description. Most metals' empty p shells aren't projected on, so their neighbours' counts and shares take in part of that weight."]}, "run_times": {"this_property": ["Our DFT code, r²SCAN single point with density of states, 2 runs (52 atoms, 3×3×3 k-mesh, 294-point k-mesh for the density of states): 94 s to 1.7 min each on 16 vCPUs (AMD EPYC).", "Of these, the runs added for the analysis of the shells (methods run: r²SCAN) used 25 vCPU-minutes.", "Of these, the runs added for the analysis of the band edges (methods run: r²SCAN) used 28 vCPU-minutes.", "A calculation may also rest on runs that weren't added for it."]}}